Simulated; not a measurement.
{"formula": "Sr4Mn3O10", "space_group": "I4/mmm", "property": "band gap", "method": {"name": "HSE06, without phonons or spin–orbit coupling", "program": "dft", "known_error": "In our tests on 44 magnetic insulators of 3d metals, HSE06 missed the measured gap, mostly an edge of absorption, by 0.7 eV on average, and was usually too wide."}, "notes": ["Whether the gap is direct is judged in the zone of the magnetic cell, which is twice as large as the crystal's primitive cell and folds its bands.", "The remaining notes are on the crystal's structure and ground state.", "r²SCAN+U can choose the wrong magnetic order, or give one to a crystal that really has none."], "caution": "The crystal's structure or ground state is in some doubt; see the notes after the results.", "structure": {"cell": {"a": 3.797, "c": 27.673}, "sites": [["Sr", "4e", 0, 0, 0.2984], ["Sr", "4e", 0, 0, 0.4321], ["Mn", "2a", 0, 0, 0], ["Mn", "4e", 0, 0, 0.1389], ["O", "4c", 0, 0.5, 0], ["O", "4e", 0, 0, 0.0688], ["O", "4e", 0, 0, 0.2076], ["O", "8g", 0, 0.5, 0.1383]], "relaxed_in": "r²SCAN+U (U = 1.7 eV on Mn)", "starting_structure": "a calculated one from the Alexandria database"}, "values": {"band_gap_eV": 1.94, "gap_type": "direct", "least_direct_gap_eV": 1.94, "sizes_of_the_largest_moments_within_atomic_spheres_μB": {"Mn": 2.57}}, "ground_state": {"method": "r²SCAN+U", "program": "dft", "energy_above_hull_meV_per_atom": 20, "band_gap_eV": 0.82, "magnetic_order": "antiferromagnetic"}, "notes_on_the_results": {"notes": ["The remaining notes are on the crystal's structure and ground state.", "Another structure of this formula, a measured one (COD 1519040) in space group Cmce, lies 15 meV per atom below the crystal."]}, "run_times": {"this_property": ["HSE06 single point with band energies (34 atoms, 20 k-points, bands at 5 k-points, spin-polarised): 38 s on 16 vCPUs (AMD EPYC)."]}}